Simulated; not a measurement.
{"formula": "PbCrIO6", "space_group": "P312", "property": "refractive index and optical absorption", "method": {"name": "r²SCAN by independent particles, moved to HSE06's gap, without excitons, local fields, phonons or spin–orbit coupling", "program": "dft", "known_error": "We have no test on magnets, and in our tests on 54 other crystals with direct gaps over 1.2 eV, it missed the refractive index measured below the gap by 3% on average."}, "notes": ["Spin–orbit coupling, which is left out, narrows the band gap by an estimated 0.16 eV, and may move the onsets by as much.", "The onsets share the error of HSE06's gap. In our tests on 44 magnetic insulators of 3d metals, HSE06 missed the measured gap, mostly an edge of absorption, by 0.7 eV on average, and was usually too wide.", "The remaining notes are on the crystal's structure and ground state.", "With spin–orbit coupling a gap in r²SCAN is usually too narrow, so it needn't be nearer the real one than the gap without.", "r²SCAN can choose the wrong magnetic order, or give one to a crystal that really has none."], "caution": "Some of these results are doubtful; see the notes after them.", "structure": {"cell": {"a": 5.16, "c": 5.42}, "sites": [["Pb", "1a", 0, 0, 0], ["Cr", "1d", "1/3", "2/3", 0.5], ["I", "1f", "2/3", "1/3", 0.5], ["O", "6l", 0.3835, 0.0121, 0.697]], "relaxed_in": "r²SCAN", "starting_structure": "a calculated one from the Alexandria database"}, "values": {"refractive_index_at_long_wavelengths": 2.08, "electronic_permittivity": 4.31, "refractive_index_at_589_nm": 2.15, "refractive_index_at_589_nm_by_polarisation": {"across c": 2.17, "along c": 2.09}, "birefringence_at_long_wavelengths": 0.07, "birefringence_at_589_nm": 0.089, "abbe_number": 20, "onset_of_direct_absorption_at_1_per_μm_eV": 3.42, "onset_above_band_gap_eV": 0.07, "onset_of_direct_absorption_at_10_per_μm_eV": 3.57, "direct_absorption_at_589_nm_per_μm": 0, "efficiency_of_an_ideal_solar_cell_0.5_μm_thick_by_direct_absorption_percent": 1.6}, "ground_state": {"method": "r²SCAN", "program": "dft", "energy_above_hull_meV_per_atom": 62, "magnetic_order": "antiferromagnetic"}, "notes_on_the_results": {"notes": ["Every transition is moved up by 1.32 eV, which makes the least direct gap 3.35 eV, as in HSE06. That is also its band gap.", "The transition across r²SCAN's least direct gap is forbidden or nearly so: its Kane energy 2|p|²/m is under 0.01 eV. The first transition at that point whose mean Kane energy is 1 eV or more lies 0.50 eV higher.", "Some polarisation reaches 1 per μm at 3.41 eV, and at 3.51 eV all of them do, a spread of 0.10 eV. By axis, it is first reached at 3.41 eV across c and 3.48 eV along c.", "Up to 10 eV, the mean ε₂, smoothed by 0.1 eV, has 5 peaks, of which the lowest in energy and the most prominent are 1.9 at 3.9 eV, 5.2 at 6.6 eV, 5.3 at 7.6 eV and 5.4 at 8.7 eV.", "In a magnet one shift for all transitions is crude, and those within an ion's own shell, which colour many such crystals, are missing. Its magnetic order, with its orbitals, has less symmetry than the given structure, and so adds to any difference between polarisations. Domains, or warmth, would average that part out. If p, d or f levels of Pb and I form a band edge, spin–orbit coupling mixes them, which can brighten a weak or forbidden transition, though not one that parity forbids, and can shrink the spread between polarisations.", "The order of its spins splits polarisations that the given structure makes alike, so the spread of the onsets is unsure, and the birefringence may owe something to that order.", "The remaining notes are on the crystal's structure and ground state.", "A non-collinear magnetic order, of which none was calculated, is likely to be lower.", "Without a U, the gap in r²SCAN of a compound with moments on an open d shell can be several times too narrow."]}, "run_times": {"this_property": ["HSE06 single point with band energies (18 atoms, 36 k-points, bands at 6 k-points, spin-polarised): 49 s on 16 vCPUs (AMD EPYC).", "r²SCAN single point with independent-particle optics (18 atoms, 256 k-points, 145 bands, k·p interpolation between the k-points, spin-polarised): 2.0 min on 16 vCPUs (Intel Xeon).", "r²SCAN single point with independent-particle optics (18 atoms, 256 k-points, 1 k-point for the optics, 36 empty bands, spin-polarised): 57 s on 16 vCPUs (Intel Xeon).", "Together these used 60 vCPU-minutes."]}}